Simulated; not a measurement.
{"material": "amorphous SiO₂/largely crystalline HfO₂ with an oxide layer of 75% Dy and 25% Rb", "family": "dipole layers between amorphous silica and largely crystalline hafnia", "design": {"dopant": "Rb", "codopant": "Dy", "share": 75}, "added_cations_1e14_per_cm2": {"Dy": 5.44, "Rb": 1.81}, "method": "Learned potentials made this structure. NEP89 quenched the two films, and PET-MAD relaxed them, and then, with every mass set to 25 u, melted the middle of the stack at 5000 K, held it at 3200 K for 4.5 ps, cooled it to 1400 K in 9 ps and then to 100 K, and relaxed it. r²SCAN in our DFT code at 500 eV (PAW, Γ point, dipole correction) then relaxed it for up to 12 steps, towards 0.12 eV/Å. Atoms tagged 0 stayed where the potentials put them, and those tagged 2 moved as one body. The undoped stacks' and crystalline oxides' values were calculated beforehand in our DFT code, with the same PAW files. A threshold shift is the vacuum step of a blank, which is the same stack with a layer of HfO₂, less this stack's. The learned potential is poor for open 4f shells, so it melted Y in place of Dy, and only the DFT relaxation tells the two apart. There Dy is trivalent, with its 4f electrons held in the core, so their levels are left out of the gap.", "check_against_measurements": "This method missed its check: for six elements, differences between mean shifts were 0.32 V off, where 0.25 was allowed and predicting no change gives 0.44. That supports a large change's direction, and not its size. The other quantities are unchecked. Measured with Dy alone, in other stacks: about −0.25 V from a 1 nm cap, of which an unknown share reached the interface (Van Elshocht et al., Journal of Vacuum Science and Technology B 27, 209, 2009). No measured shift was compared for Rb.", "limits": "There is no silicon channel, gate metal or fixed charge, and the layer was put at the interface by hand. The potentials have no explicit long-range electrostatics. PET-MAD's energies favour large dipoles more than r²SCAN's do, so it probably exaggerates differences between layers. The slab's free faces can set its gap. The melt's height is fixed by an assumed volume for each oxide, which the added thickness mostly repeats.", "note": "This is one small glass. Its step scatters from glass to glass by 0.6 to 1.2 V, depending on the layer, so only the mean of many is a prediction. A state's shares are as our DFT code divides it among the atoms, and another division would give other shares.", "caution": "Some of these results are doubtful; see the notes after them.", "zero_of_the_shifts": "The blank only adds HfO₂ to HfO₂, which should shift nothing, yet its vacuum step lies 0.26 ± 0.05 V from that of the stack with no layer, for an unknown cause. So the zero of these shifts is unsure by about that much, and those from the blank were mostly more negative than the measured ones.", "threshold_shift_of_all_cells_V": {"mean": -0.789, "standard_error": 0.092, "cells": 127, "mean_from_the_stack_with_no_layer": -0.521}, "r2SCAN": {"vacuum_step_hafnia_less_silica_eV": 1.739, "slab_gap_eV": 1.469, "highest_filled_state_shares": {"Si": 0.0, "O": 0.96, "Hf": 0.04, "Dy": 0.0, "Rb": 0.0}, "lowest_empty_state_shares": {"Si": 0.43, "O": 0.56, "Hf": 0.0, "Dy": 0.0, "Rb": 0.01}, "threshold_shift_V": -3.339, "largest_force_left_eV_per_angstrom": 0.225, "dopants": {"Dy": {"effective_coordination_number": 5.75, "oxygen_bond_angstrom": 2.289, "share_of_its_oxygens_on_Si": 0.5, "share_of_its_oxygens_on_Hf": 0.57}, "Rb": {"effective_coordination_number": 6.94, "oxygen_bond_angstrom": 2.946, "share_of_its_oxygens_on_Si": 0.76, "share_of_its_oxygens_on_Hf": 0.29}}, "Si_O_Si_bridges": 42, "oxygens_on_one_Si": 12, "O_O_bonds": 0}, "structure_from_the_learned_potentials": {"cell_angstrom": [10.5, 10.5, 29.0], "elements": "Si Si Si Si O Si O O O O O O O O Si O Si O O O O Si Si O Si O Si Si O Si O Si O O Si O O Si Si O Si O O O Si O Si O O O O O O O O Si O O O Si O O O O O O Si O O O Si O O O O Hf Hf Hf O O Hf O Hf O Hf O O Hf O O Hf Hf O O Hf Hf O O Hf Hf O O O O Hf O O Hf O Hf O O Hf O O O O O O O Hf O O O O Hf Hf O O O O O Hf Hf O O O O O O O O Hf Hf O O Dy O O Dy Dy Rb O Dy O Dy O O O Rb Dy O", "tags": "101101010100101010011001100100000010100100011100110111110010110101011110122222222111122111122121111111221112212121212212111211212211122212122222111111111111111111", "positions_angstrom": [[4.828, 1.209, 11.092], [0.029, 0.477, 6.128], [2.741, 6.225, 14.072], [2.2, 2.22, 9.87], [0.359, 4.674, 5.488], [0.066, 2.432, 12.002], [9.82, 3.483, 7.511], [0.838, 1.623, 13.144], [0.684, 6.24, 7.698], [6.757, 0.956, 11.226], [0.181, 1.954, 5.476], [3.672, 9.9, 7.78], [7.845, 4.808, 12.77], [10.15, 7.222, 5.5], [4.45, 3.847, 9.413], [7.643, 7.976, 5.577], [10.073, 6.545, 8.752], [6.54, 6.491, 7.376], [8.519, 3.264, 5.208], [4.851, 10.232, 10.246], [1.945, 7.063, 12.919], [5.299, 6.483, 8.387], [2.772, 0.63, 7.178], [2.222, 4.716, 14.108], [8.254, 0.322, 11.349], [7.267, 3.893, 7.43], [9.726, 9.904, 8.649], [1.183, 8.551, 10.347], [4.418, 3.445, 7.879], [9.18, 8.419, 6.004], [9.658, 9.838, 5.328], [4.358, 3.107, 6.309], [4.987, 6.878, 5.297], [2.139, 1.494, 8.406], [8.776, 3.592, 16.076], [1.559, 10.446, 6.336], [9.861, 6.543, 13.063], [0.732, 6.16, 6.068], [6.57, 6.749, 5.787], [5.126, 7.964, 9.037], [3.713, 6.039, 5.96], [9.44, 8.628, 7.623], [3.912, 6.239, 7.564], [5.269, 2.734, 10.296], [4.08, 9.214, 9.254], [0.658, 8.812, 11.837], [8.556, 4.02, 8.385], [9.779, 0.637, 7.572], [4.73, 1.575, 12.652], [8.852, 2.008, 15.66], [2.232, 6.563, 5.567], [0.733, 2.38, 10.511], [5.267, 5.281, 9.527], [8.626, 9.877, 12.55], [8.257, 3.399, 9.785], [9.348, 4.986, 13.281], [7.074, 5.351, 5.137], [8.817, 5.601, 8.708], [10.293, 3.992, 12.387], [9.993, 3.36, 5.899], [0.206, 7.209, 10.014], [3.128, 1.316, 10.798], [3.708, 4.437, 5.612], [0.674, 9.635, 9.27], [3.584, 1.677, 6.22], [1.636, 2.945, 15.861], [7.146, 3.866, 5.805], [2.885, 3.737, 9.842], [2.776, 8.525, 10.059], [8.692, 10.204, 9.844], [0.481, 7.743, 13.123], [5.812, 2.971, 5.575], [9.852, 3.881, 17.284], [0.827, 6.625, 23.81], [7.83, 6.624, 23.803], [4.33, 0.006, 22.333], [6.079, 2.67, 23.433], [7.829, 0.008, 22.334], [6.079, 4.141, 22.04], [9.582, 6.669, 21.848], [9.578, 2.67, 23.44], [6.45, 9.682, 17.932], [5.973, 8.998, 19.857], [4.064, 8.035, 17.352], [1.973, 1.512, 17.136], [6.08, 6.668, 21.847], [9.58, 4.141, 22.049], [4.428, 6.459, 18.738], [1.144, 2.554, 18.837], [2.437, 5.359, 18.108], [7.86, 0.696, 17.037], [7.83, 5.255, 22.33], [7.825, 3.818, 23.86], [0.882, 10.348, 20.234], [0.83, 5.257, 22.336], [4.658, 10.182, 16.786], [4.968, 5.445, 17.043], [9.333, 9.763, 17.724], [10.23, 6.601, 19.371], [2.63, 3.942, 19.44], [4.23, 4.989, 20.133], [8.099, 9.934, 15.577], [2.576, 1.421, 21.85], [2.578, 9.394, 22.049], [9.78, 3.357, 19.251], [0.809, 4.866, 20.163], [3.667, 2.837, 18.019], [0.827, 0.008, 22.336], [6.081, 1.418, 21.85], [5.006, 7.107, 15.749], [2.576, 6.672, 21.852], [8.833, 5.091, 19.479], [4.329, 5.256, 22.332], [4.312, 6.547, 13.922], [4.331, 6.622, 23.806], [1.37, 7.952, 19.01], [9.578, 9.392, 22.044], [4.33, 3.815, 23.858], [4.444, 10.348, 20.175], [6.08, 9.39, 22.043], [5.296, 3.407, 16.742], [7.599, 10.226, 20.301], [6.309, 7.234, 18.853], [0.829, 1.375, 23.811], [0.785, 0.175, 16.193], [9.461, 10.101, 19.632], [2.579, 2.67, 23.436], [4.721, 3.511, 14.972], [7.828, 9.066, 23.861], [0.826, 9.068, 23.861], [2.801, 10.197, 17.95], [8.981, 8.094, 19.554], [2.647, 9.319, 19.786], [2.578, 7.92, 23.437], [4.33, 9.065, 23.86], [0.829, 3.818, 23.863], [3.458, 0.981, 15.748], [7.829, 1.375, 23.81], [4.12, 7.932, 20.081], [4.328, 1.373, 23.805], [2.579, 4.142, 22.047], [9.579, 1.421, 21.854], [6.08, 7.918, 23.433], [9.578, 7.919, 23.434], [7.294, 3.88, 16.567], [8.842, 1.623, 18.779], [9.809, 0.188, 14.454], [6.913, 7.074, 15.709], [10.17, 6.82, 17.319], [1.202, 8.54, 16.787], [3.053, 2.569, 14.139], [3.324, 9.621, 13.19], [9.478, 4.573, 14.887], [1.153, 4.988, 16.283], [0.305, 8.638, 14.432], [7.172, 3.163, 11.557], [4.98, 9.11, 15.215], [9.043, 1.776, 11.781], [2.243, 6.869, 15.522], [6.993, 7.768, 13.055], [7.997, 7.908, 17.324], [5.954, 1.393, 16.832]]}, "structure_after_r2SCAN": {"cell_angstrom": [10.5, 10.5, 29.0], "elements": "Si Si Si Si O Si O O O O O O O O Si O Si O O O O Si Si O Si O Si Si O Si O Si O O Si O O Si Si O Si O O O Si O Si O O O O O O O O Si O O O Si O O O O O O Si O O O Si O O O O Hf Hf Hf O O Hf O Hf O Hf O O Hf O O Hf Hf O O Hf Hf O O Hf Hf O O O O Hf O O Hf O Hf O O Hf O O O O O O O Hf O O O O Hf Hf O O O O O Hf Hf O O O O O O O O Hf Hf O O Dy O O Dy Dy Rb O Dy O Dy O O O Rb Dy O", "tags": "101101010100101010011001100100000010100100011100110111110010110101011110122222222111122111122121111111221112212121212212111211212211122212122222111111111111111111", "positions_angstrom": [[5.018, 1.108, 10.969], [0.029, 0.477, 6.128], [3.32, 6.068, 13.771], [2.314, 2.19, 9.862], [0.359, 4.674, 5.488], [0.235, 2.348, 11.937], [9.82, 3.483, 7.511], [1.05, 1.45, 12.953], [0.684, 6.24, 7.698], [6.898, 0.949, 11.183], [0.181, 1.954, 5.476], [3.672, 9.9, 7.78], [8.223, 4.683, 12.844], [10.15, 7.222, 5.5], [4.538, 3.819, 9.432], [7.643, 7.976, 5.577], [10.084, 6.526, 8.768], [6.54, 6.491, 7.376], [8.519, 3.264, 5.208], [5.055, 10.188, 10.091], [2.321, 6.815, 12.694], [5.299, 6.483, 8.387], [2.772, 0.63, 7.178], [2.952, 4.52, 13.885], [8.402, 0.349, 11.35], [7.267, 3.893, 7.43], [9.726, 9.904, 8.649], [1.258, 8.555, 10.326], [4.418, 3.445, 7.879], [9.18, 8.419, 6.004], [9.658, 9.838, 5.328], [4.358, 3.107, 6.309], [4.987, 6.878, 5.297], [2.139, 1.494, 8.406], [9.57, 3.336, 16.053], [1.559, 10.446, 6.336], [10.222, 6.392, 12.984], [0.732, 6.16, 6.068], [6.57, 6.749, 5.787], [5.172, 7.959, 8.999], [3.713, 6.039, 5.96], [9.44, 8.628, 7.623], [3.912, 6.239, 7.564], [5.388, 2.731, 10.313], [4.141, 9.209, 9.209], [0.92, 8.692, 11.876], [8.556, 4.02, 8.385], [9.779, 0.637, 7.572], [4.864, 1.207, 12.535], [9.654, 1.756, 15.624], [2.232, 6.563, 5.567], [0.826, 2.281, 10.421], [5.299, 5.282, 9.51], [8.921, 9.892, 12.473], [8.183, 3.473, 9.81], [9.745, 4.847, 13.291], [7.074, 5.351, 5.137], [8.817, 5.601, 8.708], [10.654, 3.912, 12.309], [9.993, 3.36, 5.899], [0.22, 7.244, 9.992], [3.322, 1.248, 10.639], [3.708, 4.437, 5.612], [0.677, 9.646, 9.29], [3.584, 1.677, 6.22], [2.399, 2.735, 15.705], [7.146, 3.866, 5.805], [2.979, 3.713, 9.879], [2.834, 8.527, 9.97], [8.683, 10.18, 9.812], [0.897, 7.505, 13.07], [5.812, 2.971, 5.575], [10.663, 3.673, 17.224], [1.952, 6.394, 23.278], [8.956, 6.394, 23.271], [5.455, -0.225, 21.801], [7.204, 2.44, 22.901], [8.955, -0.223, 21.802], [7.204, 3.91, 21.508], [10.707, 6.439, 21.316], [10.704, 2.439, 22.908], [7.351, 9.298, 17.561], [7.133, 8.482, 19.434], [5.027, 7.721, 16.899], [2.884, 1.27, 16.903], [7.206, 6.438, 21.316], [10.705, 3.911, 21.517], [5.474, 6.065, 18.165], [2.129, 2.312, 18.619], [3.435, 5.157, 17.746], [8.695, 0.408, 17.031], [8.955, 5.025, 21.798], [8.951, 3.587, 23.328], [2.01, 10.175, 19.745], [1.955, 5.027, 21.804], [5.573, 9.891, 16.461], [5.737, 5.121, 16.336], [10.471, 9.332, 17.3], [10.881, 6.248, 19.05], [3.623, 3.722, 19.089], [5.333, 4.675, 19.631], [8.837, 9.706, 15.488], [3.701, 1.191, 21.319], [3.704, 9.163, 21.517], [10.762, 2.968, 19.202], [1.765, 4.67, 19.684], [4.575, 2.634, 17.632], [1.953, -0.223, 21.804], [7.206, 1.188, 21.318], [5.808, 6.888, 15.215], [3.701, 6.442, 21.32], [9.605, 4.709, 19.464], [5.455, 5.026, 21.8], [4.856, 6.444, 13.436], [5.456, 6.392, 23.274], [1.946, 7.806, 18.818], [10.704, 9.162, 21.512], [5.455, 3.585, 23.327], [5.533, 9.922, 19.67], [7.205, 9.16, 21.512], [6.123, 3.052, 16.218], [8.718, 9.988, 19.738], [7.331, 6.796, 18.196], [1.954, 1.145, 23.279], [1.806, -0.022, 15.723], [10.616, 9.552, 19.221], [3.704, 2.439, 22.904], [5.774, 3.146, 14.312], [8.953, 8.836, 23.329], [1.951, 8.837, 23.329], [3.695, 9.833, 17.53], [9.554, 7.718, 19.146], [3.702, 8.918, 19.364], [3.703, 7.69, 22.905], [5.455, 8.834, 23.328], [1.955, 3.588, 23.331], [4.444, 0.948, 15.574], [8.955, 1.145, 23.278], [5.185, 7.528, 19.524], [5.454, 1.143, 23.273], [3.705, 3.912, 21.515], [10.704, 1.19, 21.322], [7.205, 7.688, 22.901], [10.704, 7.689, 22.902], [8.056, 3.61, 16.473], [10.015, 1.26, 18.466], [10.492, -0.002, 14.362], [7.707, 6.87, 15.081], [10.956, 6.479, 16.995], [1.896, 8.357, 16.528], [3.762, 2.437, 13.98], [3.596, 9.455, 13.282], [10.103, 4.368, 14.828], [1.941, 4.804, 16.14], [0.785, 8.341, 14.414], [7.245, 3.141, 11.767], [5.743, 8.942, 14.79], [9.154, 1.827, 11.72], [2.916, 6.711, 15.226], [7.514, 7.602, 12.451], [8.884, 7.65, 16.698], [6.857, 1.121, 16.631]]}, "notes_on_the_results": {"known_limit": "Where our DFT code holds a lanthanide's 4f shell in the core, it uses pslibrary's PAW files with an added f projector. That projector was set by agreement with VASP, so a repeat in VASP isn't wholly independent. "}, "run_times": ["melt and quench of 2 cells with the learned potential PET-MAD, 64 runs (162 atoms): 2,013 to 7,165 s each on 4 vCPUs (AMD EPYC, Intel Xeon).", "r²SCAN relaxation in our DFT code, 127 runs (162 atoms): 134 to 1,082 s each on 16 vCPUs (AMD EPYC, Intel Xeon).", "HSE06 single point in our DFT code, 4 runs (162 atoms): 441 to 840 s each on 16 vCPUs (AMD EPYC, Intel Xeon)."]}